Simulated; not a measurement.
{"formula": "Na3SbSe3", "space_group": "P2_13", "property": "band gap", "method": {"name": "HSE06, without phonons or spin–orbit coupling, but for the values that name the coupling", "program": "dft", "known_error": "In our tests on 150 semiconductors to which it gave 1 to 4 eV, HSE06 missed the measured gap by 0.3 eV on average, and was up to about 1 eV too narrow in ionic ones."}, "notes": ["HSE06's band edges were sought on its k-mesh, at points where the ground state's bands lie at or near their edges, and where its own levels pointed to a narrower gap. So a place that symmetry doesn't fix is usually taken from those bands, and is only rough.", "The change that spin–orbit coupling makes to the gap is from HSE06 made self-consistent with it.", "In our tests on 16 gaps under 4 eV, HSE06 with the coupling was 0.2 eV narrower than measured on average, and it can be 1 eV narrower in an ionic crystal.", "Coordinates of k are in the reciprocal axes of the conventional cell."], "structure": {"cell": {"a": 8.923}, "sites": [["Na", "4a", 0.0822, 0.0822, 0.0822], ["Na", "4a", 0.3137, 0.3137, 0.3137], ["Na", "4a", 0.8231, 0.8231, 0.8231], ["Sb", "4a", 0.5364, 0.5364, 0.5364], ["Se", "12b", 0.0015, 0.7396, 0.1138]], "relaxed_in": "r²SCAN+rVV10", "starting_structure": "a calculated one from the Materials Project"}, "values": {"band_gap_eV": 2.71, "gap_type": "indirect", "valence_top_at": "near k = (0.3, 0.3, 0)", "conduction_bottom_at": "R", "least_direct_gap_eV": 2.79, "least_direct_gap_at": "near k = (0.29, 0.24, 0.26)", "band_gap_with_spin_orbit_eV": 2.61, "least_direct_gap_with_spin_orbit_eV": 2.67}, "ground_state": {"method": "r²SCAN+rVV10", "program": "dft", "energy_above_hull_meV_per_atom": 0, "band_gap_eV": 2.33, "band_gap_with_spin_orbit_eV": 2.23, "magnetic_order": "none"}, "run_times": {"this_property": ["HSE06 single point with band energies (28 atoms, 3×3×3 k-mesh, bands at 6 k-points): 79 s on 32 vCPUs (AMD EPYC).", "HSE06 single point with band energies (28 atoms, 2×2×2 k-mesh, bands at 3 k-points): 54 s on 16 vCPUs (AMD EPYC).", "HSE06+SOC single point with band energies (28 atoms, 2×2×2 k-mesh, bands at 3 k-points): 6.7 min on 32 vCPUs (AMD EPYC).", "Together these used 4.5 vCPU-hours."]}}